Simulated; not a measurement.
{"formula": "TmBe13", "space_group": "Fm-3c", "property": "surface energy and work function", "of": {"face": "(1 1 1)", "terminations": ["half a plane of Be, with Be at 0.37 Å beneath it as cut", "half a plane of Be, with 3 Be at 0.86 Å and Tm at 1.10 Å beneath it as cut"]}, "method": {"name": "r²SCAN on a slab", "program": "our DFT code", "known_error": "In our r²SCAN tests, work functions were 0.2 eV too low on average and up to 0.7 (37 faces of 16 crystals), and five elements' mean surface energies within 21% of measurement; compounds' are untested."}, "notes": ["The surface stress is rough: in our test on one face of a metal, it went from 0.8 to 1.9 N/m with the mesh and the thickness.", "The cut leaves half of one plane on each side, and a face that ends in a whole plane can have very different values.", "The cut breaks 54.0 Be–Be (2.13 to 2.32 Å) and 27.0 Tm–Be (2.98 Å) bonds per nm², for the two new faces together.", "The slab's two sides differ, so its energy and stress are their means, and any pair of numbers is in the order of the terminations.", "The slab is bare and stoichiometric. A learned potential (PET-OMat) chose its cut and starting positions, from which r²SCAN relaxed it, with its middle held. A reconstruction may have been missed, and no other thickness was tried.", "The remaining notes are on the crystal's structure and ground state.", "Tm is calculated as trivalent, with its 4f electrons held in the core, so their moment and levels are left out. Its PAW file is pslibrary's, regenerated with an added f projector that was set by agreement with VASP."], "values": {"mean_surface_energy_J_per_m2": 2.61, "work_function_eV": [4.87, 4.36], "mean_tensile_surface_stress_averaged_over_directions_N_per_m": 1.4, "outer_atoms_move_out_from_slab_middle_A": [{"Be": -0.13}, {"Be": -0.15}]}, "structure": {"cell": {"a": 10.132}, "sites": [["Tm", "8a", 0.25, 0.25, 0.25], ["Be", "8b", 0, 0, 0], ["Be", "96i", 0, 0.1144, 0.1768]], "relaxed_in": "r²SCAN", "starting_structure": "a calculated one from the Materials Project", "slab": {"atoms": 112, "thickness_A": 11.7, "surface_cell": {"a": 7.16, "b": 12.41, "gamma": 90.0}}}, "ground_state": {"method": "r²SCAN", "program": "our DFT code", "energy_above_hull_meV_per_atom": 0, "magnetic_order_without_4f_moments": "none"}, "notes_on_the_results": {"notes": ["Another cut of this face gives 2.57 J/m², as the mean of its two sides."]}, "run_times": {"this_property": ["The learned potential PET-OMat, first guess at the structure, which DFT may not use (28 atoms): 18 s on 4 vCPUs (AMD EPYC).", "The learned potential PET-OMat, screening and relaxations of candidate slabs, 4 runs: from 75 s (at most 112 atoms, 1 face) to 5.0 min (at most 200 atoms, 5 faces) on 16 vCPUs (AMD EPYC), summing to 13 min.", "Our DFT code, r²SCAN relaxation in a fixed cell, 6 runs (cell with vacuum): from 24 s (84 atoms, 36 k-points, 4 steps) to 2.1 min (84 atoms, 24 k-points, 4 steps) on 16 vCPUs, summing to 6.9 min.", "Our DFT code, r²SCAN single point, 10 runs: from 28 s (28 atoms, 768 k-points) to 3.8 min (84 atoms, 48 k-points, cell with vacuum) on 16 vCPUs, summing to 15 min.", "Together these used 9.5 vCPU-hours.", "These runs were for 6 cuts of its faces together."]}}